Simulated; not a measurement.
{"formula": "K2PrI5", "space_group": "Pnma", "property": "effective masses", "method": {"name": "r²SCAN+rVV10 without spin–orbit coupling or phonons, as the bare bands' conductivity masses, averaged over each edge's carriers at 300 K", "program": "Our DFT code and BoltzTraP2 26.3.1"}, "notes": ["A carrier's mass is the harmonic mean over directions.", "The distance to the next band is the least at one k-point, among the states within 0.1 eV of the edge.", "A density-of-states mass gives the effective density of states at 300 K, and can lie under the conductivity mass where a band isn't parabolic.", "Spin–orbit coupling on its heavy atoms can change the masses markedly.", "Real 4f levels, which are left out, can lie within the gap, and then take the place of a band edge.", "Coordinates of k are in the reciprocal axes of the conventional cell.", "The remaining notes are on the crystal's structure and ground state.", "Pr is calculated as trivalent, with its 4f electrons held in the core, so their moment and levels are left out. Its PAW file is pslibrary's, regenerated with an added f projector that was set by agreement with VASP.", "The gap in r²SCAN+rVV10 is usually too narrow, but the 4f levels that are left out, above all Pr's and Tb's, can really lie inside a wide gap, and make the real one narrower still.", "With spin–orbit coupling a gap in r²SCAN+rVV10 is usually too narrow, so it needn't be nearer the real one than the gap without.", "The ground state's values with spin–orbit coupling are our DFT code's without it, plus the changes that VASP finds in r²SCAN, since our DFT code can't add it with our PAW files that hold 4f electrons in the core."], "caution": "Some of these results are doubtful; see the notes after them.", "values": {"electron_mass_mₑ": 2.3, "electron_masses_by_direction_mₑ": {"along a": 1.5, "along b": 2.6, "along c": 4.0}, "electron_density_of_states_mass_mₑ": 3.2, "effective_density_of_conduction_states_at_300_K_per_cm3": 1.4e+20, "conduction_bottom_at": "zone-boundary point k = (0, 0, 0.5)", "distance_to_the_next_conduction_band_eV": 0.0, "hole_mass_mₑ": 3.8, "hole_masses_by_direction_mₑ": {"along c": 3.1, "along b": 3.8, "along a": 5.3}, "hole_density_of_states_mass_mₑ": 3.2, "effective_density_of_valence_states_at_300_K_per_cm3": 1.4e+20, "valence_top_at": "Γ", "distance_to_the_next_valence_band_eV": 0.0}, "structure": {"cell": {"a": 14.179, "b": 9.82, "c": 9.051}, "sites": [["K", "8d", 0.1727, 0.0048, 0.0622], ["Pr", "4c", 0.0067, 0.25, 0.5834], ["I", "4c", 0.0048, 0.25, 0.941], ["I", "4c", 0.1863, 0.25, 0.3701], ["I", "4c", 0.2876, 0.25, 0.8373], ["I", "8d", 0.0776, 0.5471, 0.6736]], "relaxed_in": "r²SCAN+rVV10", "starting_structure": "a calculated one from the Materials Project"}, "ground_state": {"method": "r²SCAN+rVV10", "program": "our DFT code", "energy_above_hull_meV_per_atom": 0, "magnetic_order_without_4f_moments": "none"}, "notes_on_the_results": {"notes": ["Two bands meet at the conduction bottom, to within 5 meV.", "The remaining notes are on the crystal's structure and ground state.", "The ground state's band edges weren't searched for again with spin–orbit coupling, so its gap with that may be too wide."], "on_the_method": {"known_error": "We have no test on bands as narrow as its holes', whose masses depend strongly on the functional, and whose real carriers often hop as small polarons."}}, "run_times": {"this_property": ["Our DFT code, r²SCAN+rVV10 single point with band energies, 6 runs (32 atoms, 8 k-points): from 14 s (bands at 5 k-points) to 4.2 min (bands at 320 k-points) on 16 vCPUs (AMD EPYC), summing to 13 min.", "Our DFT code, r²SCAN+rVV10 single point with band energies (32 atoms, 8 k-points, bands at 1 k-point): 28 s on 4 vCPUs (AMD EPYC).", "BoltzTraP2, band interpolation and Boltzmann transport (32 atoms, 24 bands, 309 irreducible k-points): 13 s on 4 vCPUs (AMD EPYC).", "Together these used 3.4 vCPU-hours."]}}